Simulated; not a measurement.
{"formula": "C11H11NO5Zn", "space_group": "P-1", "property": "surface energy and band edges", "of": {"face": "(1 0 0)", "termination": "H, with H at 0.08 Å, H at 0.22 Å and ZnO at 0.54 Å beneath it as cut"}, "method": {"name": "r²SCAN+rVV10 on a slab", "program": "dft"}, "notes": ["The cut parts a slightly buckled plane of atoms, and a face that ends in the whole plane can have very different values.", "The cut breaks 5.4 Zn–O (2.04 to 2.05 Å) bonds per nm², for the two new faces together.", "The slab is bare and stoichiometric. A learned potential (PET-OMat) chose its cut and starting positions, from which r²SCAN+rVV10 relaxed it.", "The remaining notes are on the crystal's structure and ground state.", "The gap in r²SCAN+rVV10 is typically 20 to 30% too narrow, by our tests."], "caution": "Some of these results are doubtful; see the notes after them.", "values": {"surface_energy_J_per_m2": null, "ionisation_energy_eV": null, "electron_affinity_eV": null}, "structure": {"cell": {"a": 8.031, "b": 8.728, "c": 8.646, "alpha": 102.59, "beta": 99.77, "gamma": 98.69}, "sites": [["N", "2i", 0.1631, 0.4678, 0.1438], ["H", "2i", -0.009, 0.702, 0.7775], ["H", "2i", 0.0195, 0.5491, 0.3056], ["H", "2i", 0.0371, 0.2344, 0.0192], ["H", "2i", 0.2068, 0.2479, 0.1841], ["H", "2i", 0.2106, 0.9639, 0.067], ["H", "2i", 0.2364, 0.5493, 0.5988], ["H", "2i", 0.2458, 0.4207, 0.9248], ["H", "2i", 0.3171, 0.6219, 0.0484], ["H", "2i", 0.4105, 0.4628, 0.1019], ["H", "2i", 0.4692, -0.017, 0.2759], ["H", "2i", 0.4518, 0.7761, 0.5852], ["Zn", "2i", 0.0765, 0.8977, 0.3902], ["C", "2i", 0.0995, 0.3022, 0.1421], ["C", "2i", 0.1142, 0.5865, 0.237], ["C", "2i", 0.2006, 0.9731, 0.752], ["C", "2i", 0.2439, 0.2323, 0.5063], ["C", "2i", 0.2919, 0.4958, 0.0484], ["C", "2i", 0.3371, 0.9798, 0.0379], ["C", "2i", 0.3523, 0.5278, 0.5564], ["C", "2i", 0.3544, 0.9874, 0.8818], ["C", "2i", 0.3776, 0.3714, 0.5066], ["C", "2i", 0.4825, -0.0086, 0.1554], ["C", "2i", 0.4737, 0.6556, 0.5494], ["O", "2i", 0.0811, 0.0433, 0.7889], ["O", "2i", 0.1326, 0.259, 0.591], ["O", "2i", 0.1673, 0.7316, 0.2476], ["O", "2i", 0.2023, 0.8914, 0.6126], ["O", "2i", 0.2506, 0.0984, 0.4189]], "relaxed_in": "r²SCAN+rVV10", "starting_structure": "a measured one from the Crystallography Open Database", "slab": {"atoms": 116, "thickness_A": 15.5, "surface_cell": {"a": 8.73, "b": 8.65, "gamma": 102.6}}}, "ground_state": {"method": "r²SCAN+rVV10", "program": "dft", "energy_above_hull_meV_per_atom": 162, "magnetic_order": "none"}, "notes_on_the_results": {"notes": ["More than 3.5 Å below the face, neighbouring atoms move 0.6 Å against each other as the slab relaxes, so it may no longer be a piece of this crystal. So its figures are unreliable, and none is given as a value.", "The remaining notes are on the crystal's structure and ground state.", "Its volume ends 5% smaller than in the measured structure from which it began. The calculation leaves out thermal and zero-point expansion."], "on_the_method": {"known_error": "None applies, since it gives no value."}}, "run_times": {"this_property": ["The learned potential PET-OMat, first guess at the structure, which DFT may not use (58 atoms): 16 s on 4 vCPUs (Intel Xeon).", "The learned potential PET-OMat, screening and relaxations of candidate slabs, 5 runs: from 8 s (at most 128 atoms) to 18 min (at most 200 atoms, 7 faces) on 16 vCPUs (AMD EPYC), summing to 48 min.", "r²SCAN+rVV10 relaxation in a fixed cell, 5 runs (cell with vacuum): from 72 s (116 atoms, 4 k-points, 14 steps) to 5.2 min (290 atoms, 4 k-points, 14 steps) on 16 vCPUs (Intel Xeon), summing to 14 min.", "r²SCAN+rVV10 single point, 10 runs: from 14 s (58 atoms, 36 k-points) to 4.5 min (290 atoms, 6 k-points, cell with vacuum) on 16 vCPUs (Intel Xeon), summing to 11 min.", "r²SCAN+rVV10 single point with band energies, 3 runs: from 9 s (58 atoms, 18 k-points, bands at 1 k-point) to 6.5 min (290 atoms, 6 k-points, bands at 17 k-points, cell with vacuum) on 16 vCPUs (Intel Xeon), summing to 9.0 min.", "HSE06 single point with band energies (58 atoms, 18 k-points, bands at 2 k-points): 35 s on 32 vCPUs (Intel Xeon).", "HSE06 single point, 2 runs (174 atoms, cell with vacuum): 4.1 min (2 k-points) and 5.1 min (4 k-points) on 16 vCPUs (Intel Xeon).", "Together these used 25 vCPU-hours.", "These runs were for 3 cuts of its faces together."]}}